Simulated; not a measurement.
{"formula": "Li4MnOF5", "space_group": "C2/m", "property": "band gap", "method": {"name": "HSE06, without phonons or spin–orbit coupling", "program": "dft", "known_error": "In our tests on 44 magnetic insulators of 3d metals, HSE06 missed the measured gap, mostly an edge of absorption, by 0.7 eV on average, and was usually too wide."}, "notes": ["Whether the gap is direct is judged in the zone of the magnetic cell, which is twice as large as the crystal's primitive cell and folds its bands.", "Excitations within a partly filled d shell can absorb light far below this gap.", "The remaining notes are on the crystal's structure and ground state.", "r²SCAN+U can choose the wrong magnetic order, or give one to a crystal that really has none."], "structure": {"cell": {"a": 9.737, "b": 3.716, "c": 6.208, "beta": 111.38}, "sites": [["Li", "4i", 0.3451, 0, 0.1998], ["Li", "4i", 0.3533, 0, 0.6229], ["Mn", "2a", 0, 0, 0], ["O", "2b", 0, 0.5, 0], ["F", "2d", 0, 0.5, 0.5], ["F", "4i", 0.1519, 0, 0.8721], ["F", "4i", 0.1883, 0, 0.3274]], "relaxed_in": "r²SCAN+U (U = 1.7 eV on Mn)", "starting_structure": "a calculated one from the Materials Project"}, "values": {"band_gap_eV": 3.91, "gap_type": "indirect", "least_direct_gap_eV": 4.12, "sizes_of_the_largest_moments_within_atomic_spheres_μB": {"Mn": 3.24}}, "ground_state": {"method": "r²SCAN+U", "program": "dft", "energy_above_hull_meV_per_atom": 74, "band_gap_eV": 2.3, "magnetic_order": "antiferromagnetic"}, "run_times": {"this_property": ["HSE06 single point with band energies (22 atoms, 36 k-points, bands at 6 k-points, spin-polarised): 45 s on 16 vCPUs (Intel Xeon)."]}}